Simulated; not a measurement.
{"formula": "Zr6Al2P", "space_group": "P-62m", "property": "relaxed structure and formation energy", "method": {"name": "r²SCAN", "program": "dft", "known_error": "On alloys and other crystals with few anions or none in our tests, it missed measured formation enthalpies by 0.05 eV per atom and volumes by 1.5% on average. Its competing phases and elements may have used any of our builds. Put on one zero, their energies agreed within 0.13 meV per atom in nine of ten, but about one magnetic run in fifty ended in another state."}, "notes": ["A learned potential took the relaxation's first steps, and DFT finished it. No distortion of lower symmetry was looked for, except any that an order of spins or orbitals brings, so the crystal may be unstable against one.", "The hull is built from a list of measured and predicted phases of these elements, in the same method. Most of those were relaxed by a learned potential and then loosely by DFT, which in a few left the potential's cell as it was.", "In our tests the cohesive energies of 22 transition metals missed by 0.4 eV per atom on average, and a compound carries its elements' errors in proportion.", "The states at the Fermi level are averaged over about 0.1 eV.", "A label such as Zr1 counts that element's sites, in the structure's order.", "The formation energy is relative to ω-Zr (lower in r²SCAN than its usual form), fcc Al and black P (measured enthalpies usually start from red P or else from white P, which lies higher).", "Our list of phases has no other structure of this formula, so none was compared."], "structure": {"cell": {"a": 7.582, "c": 3.7}, "sites": [["Zr", "3f", 0.2543, 0, 0], ["Zr", "3g", 0.6051, 0, 0.5], ["Al", "2c", "1/3", "2/3", 0], ["P", "1b", 0, 0, 0.5]], "relaxed_in": "r²SCAN", "before_relaxation": {"source": "a calculated one from the Alexandria database", "space_group": "P-62m", "cell": {"a": 7.577, "c": 3.716}, "sites": [["Zr", "3f", 0.255, 0, 0], ["Zr", "3g", 0.606, 0, 0.5], ["Al", "2c", "1/3", "2/3", 0], ["P", "1b", 0, 0, 0.5]]}}, "values": {"formation_energy_eV_per_atom": -0.671, "energy_above_hull_meV_per_atom": 15, "cohesive_energy_eV_per_atom": 5.64, "band_gap_eV": 0.0, "states_at_fermi_level_per_eV_per_atom": 0.77, "unenhanced_sommerfeld_coefficient_mJ_per_K2_per_mol_of_atoms": 1.82, "density_g_per_cm3": 5.7, "volume_Å3_per_atom": 20.47, "magnetic_order": "none", "dimensions_of_bonding": 3, "is_polar": false, "nearest_neighbours_Å": {"Zr–P": 2.67, "Zr–Al": 2.87}, "neighbours": {"Zr1": "2 P at 2.67 Å, 2 Al at 2.87 Å and 10 Zr at 3.21 to 3.70 Å", "Zr2": "4 Al at 2.97 Å, 1 P at 2.99 Å and 8 Zr (4 at 3.21, 2 at 3.24 and 2 at 3.70 Å)", "Al": "9 Zr (3 at 2.87 and 6 at 2.97 Å)", "P": "9 Zr (6 at 2.67 and 3 at 2.99 Å) [PZr₉ tricapped trigonal prism]"}, "shortest_distances_of_other_pairs_Å": {"Al–Al": 3.7}, "lowest_mixture_of_other_formulas": [{"formula": "Zr4Al3", "space_group": "P6/mmm", "share_of_atoms": 0.467, "formation_energy_eV_per_atom": -0.512, "structure_is_from": "the Materials Project"}, {"formula": "Zr3P", "space_group": "P4_2/n", "share_of_atoms": 0.444, "formation_energy_eV_per_atom": -0.944, "structure_is_from": "the Materials Project"}, {"formula": "Zr3Al", "space_group": "Pm-3m", "share_of_atoms": 0.089, "formation_energy_eV_per_atom": -0.309, "structure_is_from": "the Materials Project"}], "energy_above_that_mixture_meV_per_atom": 15}, "notes_on_the_results": {"notes": ["The relaxed crystal is itself among the listed phases, one from Alexandria.", "No lower state came from starting with parallel or opposed spins."]}, "run_times": {"relaxation_and_ground_state": ["The learned potential PET-MAD, first guess at the structure, which DFT may not use (9 atoms): 15 s on 4 vCPUs (AMD EPYC).", "r²SCAN single point, 13 runs (9 atoms): from 9 s (250 k-points, light settings) to 28 s (250 k-points, spin-polarised, light settings) on 4 vCPUs (AMD EPYC), summing to 4.0 min.", "r²SCAN single point, 4 runs (18 atoms, spin-polarised, light settings): from 11 s (5×5×5 k-mesh) to 21 s (180 k-points) on 16 vCPUs (AMD EPYC), summing to 65 s.", "r²SCAN relaxation (9 atoms, 275 k-points, 6 steps): 19 s on 4 vCPUs (AMD EPYC).", "r²SCAN single point with band energies (9 atoms, 297 k-points, bands at 132 k-points): 11 s on 16 vCPUs (AMD EPYC).", "Together these used 39 vCPU-minutes."]}}